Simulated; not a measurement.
{"formula": "C6H6BIO2", "space_group": "P-1", "property": "relaxed structure and formation energy", "method": {"name": "r²SCAN+rVV10", "program": "dft", "known_error": "On molecular and organic crystals with hydrogen in our tests, none with a Hubbard U, it put 14 formation energies 0.1 eV per atom below their measured enthalpies, and made volumes 5% too small, on average. Its competing phases and elements may have used any of our builds. Put on one zero, their energies agreed within 0.13 meV per atom in nine of ten, but about one magnetic run in fifty ended in another state."}, "notes": ["The values with spin–orbit coupling rest on a further run, with no atom moved. All the others leave it out.", "The hull is built from a list of measured and predicted phases of these elements, in the same method. Most of those were relaxed by a learned potential and then loosely by DFT, which in a few left the potential's cell as it was.", "The formation energy leaves out zero-point energy, which matters with so much hydrogen.", "The cohesive energy is relative to free atoms, and not to free molecules.", "An organic compound can lie far above the hull and still keep, since its bonds change only over high barriers.", "The groups are judged by their atoms' distances, and leave out bonds to metals.", "A label such as C1 counts that element's sites, in the structure's order.", "Our list of phases has no other structure of this formula, so none was compared.", "In a crystal of molecules, the gap in r²SCAN+rVV10 was typically 35 to 45% narrower than by G₀W₀ in our tests."], "structure": {"cell": {"a": 4.833, "b": 7.102, "c": 10.878, "alpha": 95.18, "beta": 90.07, "gamma": 95.43}, "sites": [["C", "2i", 0.0209, 0.3984, 0.3124], ["C", "2i", 0.0535, 0.7366, 0.1932], ["C", "2i", 0.1337, 0.4163, 0.8493], ["C", "2i", 0.146, 0.5819, 0.79], ["C", "2i", 0.2115, 0.5549, 0.3503], ["C", "2i", 0.2295, 0.7213, 0.292], ["H", "2i", 0.0613, 0.8663, 0.1474], ["H", "2i", 0.2345, 0.0827, 0.4974], ["H", "2i", 0.2663, 0.4057, 0.9283], ["H", "2i", 0.3493, 0.5437, 0.4276], ["H", "2i", 0.3818, 0.8379, 0.3227], ["H", "2i", 0.3951, 0.8476, 0.6027], ["B", "2i", 0.0175, 0.2224, 0.3896], ["O", "2i", 0.2148, 0.8936, 0.5866], ["O", "2i", 0.2614, 0.1849, 0.4417], ["I", "2i", 0.4119, 0.8132, 0.8736]], "relaxed_in": "r²SCAN+rVV10", "before_relaxation": {"source": "a measured one from the Crystallography Open Database", "space_group": "P-1", "cell": {"a": 4.913, "b": 7.259, "c": 11.19, "alpha": 93.44, "beta": 92.23, "gamma": 95.73}, "sites": [["C", "2i", 0.0179, 0.392, 0.3092], ["C", "2i", 0.0487, 0.7214, 0.1875], ["C", "2i", 0.134, 0.4282, 0.854], ["C", "2i", 0.1471, 0.5901, 0.7937], ["C", "2i", 0.2035, 0.5461, 0.3464], ["C", "2i", 0.2201, 0.7085, 0.2862], ["H", "2i", 0.0558, 0.8337, 0.1477], ["H", "2i", 0.2279, 0.0959, 0.4851], ["H", "2i", 0.2494, 0.4201, 0.9232], ["H", "2i", 0.3215, 0.5393, 0.415], ["H", "2i", 0.3493, 0.8102, 0.3129], ["H", "2i", 0.355, 0.8363, 0.6031], ["B", "2i", 0.0134, 0.2193, 0.3874], ["O", "2i", 0.2155, 0.8884, 0.5845], ["O", "2i", 0.2568, 0.1779, 0.436], ["I", "2i", 0.4123, 0.816, 0.8723]]}}, "values": {"formation_energy_eV_per_atom": -0.412, "energy_above_hull_meV_per_atom": 198, "cohesive_energy_eV_per_atom": 5.02, "band_gap_eV": 3.51, "gap_is_direct": true, "least_direct_gap_eV": 3.51, "density_g_per_cm3": 2.22, "volume_Å3_per_atom": 11.57, "magnetic_order": "none", "formation_energy_with_spin_orbit_eV_per_atom": -0.411, "band_gap_with_spin_orbit_eV": 3.47, "least_direct_gap_with_spin_orbit_eV": 3.47, "covalent_groups_of_non_metals_per_formula_unit": {"C6H6BIO2": 1}, "dimensions_of_bonding": 0, "is_polar": false, "nearest_neighbours_Å": {"H–O": 0.98, "C–H": 1.08, "B–O": 1.37, "C–C": 1.39, "C–I": 2.12}, "neighbours": {"C1": "2 C at 1.40 and 1.41 Å (116° apart) and 1 B at 1.57 Å", "C2, C3, C5 and C6": "1 H at 1.08 Å and 2 C at 1.39 to 1.41 Å (C–C–C 119 to 122°)", "C4": "2 C at 1.39 and 1.40 Å (123° apart) and 1 I at 2.12 Å", "H1, H3, H4 and H5": "1 C at 1.08 Å", "H2": "1 O at 0.99 Å, facing 1 O at 1.72 Å (O–H···O 174°)", "H6": "1 O at 0.98 Å, facing 1 O at 1.76 Å (O–H···O 150°)", "B": "2 O at 1.37 Å (117° apart) and 1 C at 1.57 Å", "O1 and O2": "1 H at 0.98 to 0.99 Å and 1 B at 1.37 Å", "I": "1 C at 2.12 Å"}, "lowest_mixture_of_other_formulas": [{"formula": "CH4", "space_group": "I-43m", "share_of_atoms": 0.391, "formation_energy_eV_per_atom": -0.258, "structure_is_from": "the Materials Project"}, {"formula": "C", "share_of_atoms": 0.297}, {"formula": "HBO2", "space_group": "P2_1/c", "share_of_atoms": 0.25, "formation_energy_eV_per_atom": -2.038, "structure_is_from": "the Materials Project"}, {"formula": "I2", "share_of_atoms": 0.062}], "energy_above_that_mixture_meV_per_atom": 198}, "measured": ["Measured at 193 K: a = 4.913 Å, b = 7.259 Å, c = 11.190 Å, α = 93.44°, β = 92.23° and γ = 95.73° (Gernigon et al., The Journal of Organic Chemistry, 2012; COD 4027546). The relaxed volume is 6.5% smaller. In the measured cell, the relaxed fractional coordinates put every atom but H within 0.13 Å of its measured place, and every H within 0.26 Å. A measured place of H is often rough, above all where it was found with X-rays, which hardly see H and put it too near the atom that it is bonded to.", "Measured: volume 12.37 Å³/atom (193 K, diffraction)."], "notes_on_the_results": {"notes": ["DFT reaches this structure both by itself and after a learned potential has taken the relaxation's first steps. No distortion of lower symmetry was looked for, except any that an order of spins or orbitals brings, so the crystal may be unstable against one.", "Its volume ends 7% smaller than in the measured structure from which it began. The calculation leaves out thermal and zero-point expansion.", "The strongest bonds, judged by their lengths, form separate C₆H₆BO₂I groups, and the shortest contact between those is H–O at 1.72 Å. Between atoms other than H it is O–O at 2.66 Å.", "The formation energy is relative to graphite, H₂ molecules, α-rhombohedral B, O₂ molecules and solid I₂.", "The relaxed crystal is itself among the listed phases, and the Materials Project or the COD lists a sample in its space group.", "No moments survive from a start with parallel spins.", "The band gap is direct, at the zone-boundary point k = (0.5, 0, 0). Here k is in the reciprocal axes of the conventional cell."]}, "run_times": {"relaxation_and_ground_state": ["The learned potential PET-MAD, first guess at the structure, which DFT may not use (32 atoms): 22 s on 4 vCPUs (AMD EPYC).", "r²SCAN+rVV10 single point, 3 runs (32 atoms): from 5 s (18 k-points) to 11 s (24 k-points, spin-polarised) on 16 vCPUs (AMD EPYC), summing to 25 s.", "r²SCAN+rVV10 relaxation, 4 runs (32 atoms): from 9 s (30 k-points, 2 steps) to 19 s (24 k-points, 11 steps) on 16 vCPUs, summing to 62 s.", "r²SCAN+rVV10 single point with band energies, 3 runs (32 atoms, 30 k-points): from 5 s (bands at 15 k-points) to 13 s (bands at 107 k-points) on 16 vCPUs (AMD EPYC), summing to 26 s.", "r²SCAN+rVV10+SOC single point with band energies (32 atoms, 18 k-points, bands at 14 k-points): 11 s on 16 vCPUs (AMD EPYC).", "Together these used 35 vCPU-minutes."]}}